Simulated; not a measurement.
{"formula": "TiRh5Ga4", "space_group": "P4/mmm", "property": "relaxed structure and formation energy", "method": {"name": "r²SCAN", "program": "dft", "known_error": "On alloys and other crystals with few anions or none in our tests, it missed measured formation enthalpies by 0.05 eV per atom and volumes by 1.5% on average. Its competing phases and elements may have used any of our builds. Put on one zero, their energies agreed within 0.13 meV per atom in nine of ten, but about one magnetic run in fifty ended in another state."}, "notes": ["DFT took every step of the relaxation. No distortion of lower symmetry was looked for, except any that an order of spins or orbitals brings, so the crystal may be unstable against one.", "The hull is built from a list of measured and predicted phases of these elements, in the same method. Most of those were relaxed by a learned potential and then loosely by DFT, which in a few left the potential's cell as it was.", "In our tests the cohesive energies of 22 transition metals missed by 0.4 eV per atom on average, and a compound carries its elements' errors in proportion.", "The states at the Fermi level are averaged over about 0.1 eV.", "A label such as Rh1 counts that element's sites, in the structure's order.", "The formation energy is relative to ω-Ti (lower in r²SCAN than its usual form), fcc Rh and α-Ga.", "Our list of phases has no other structure of this formula, so none was compared."], "structure": {"cell": {"a": 2.951, "c": 15.825}, "sites": [["Ti", "1a", 0, 0, 0], ["Rh", "1d", 0.5, 0.5, 0.5], ["Rh", "2h", 0.5, 0.5, 0.1096], ["Rh", "2h", 0.5, 0.5, 0.3073], ["Ga", "2g", 0, 0, 0.2064], ["Ga", "2g", 0, 0, 0.4027]], "relaxed_in": "r²SCAN", "before_relaxation": {"source": "a calculated one from the Alexandria database", "space_group": "P4/mmm", "cell": {"a": 2.975, "c": 16.035}, "sites": [["Ti", "1a", 0, 0, 0], ["Rh", "1d", 0.5, 0.5, 0.5], ["Rh", "2h", 0.5, 0.5, 0.1081], ["Rh", "2h", 0.5, 0.5, 0.3065], ["Ga", "2g", 0, 0, 0.2056], ["Ga", "2g", 0, 0, 0.4023]]}}, "values": {"formation_energy_eV_per_atom": -0.762, "energy_above_hull_meV_per_atom": 55, "cohesive_energy_eV_per_atom": 5.09, "band_gap_eV": 0.0, "states_at_fermi_level_per_eV_per_atom": 0.38, "unenhanced_sommerfeld_coefficient_mJ_per_K2_per_mol_of_atoms": 0.89, "density_g_per_cm3": 10.14, "volume_Å3_per_atom": 13.78, "magnetic_order": "none", "dimensions_of_bonding": 3, "is_polar": false, "nearest_neighbours_Å": {"Rh–Ga": 2.58, "Ti–Rh": 2.71}, "neighbours": {"Ti": "8 Rh at 2.71 Å and 4 Ti at 2.95 Å", "Rh1": "8 Ga at 2.59 Å and 6 Rh (4 at 2.95 and 2 at 3.05 Å)", "Rh2": "4 Ga at 2.59 Å, 4 Ti at 2.71 Å and 5 Rh (4 at 2.95 and 1 at 3.13 Å)", "Rh3": "8 Ga (4 at 2.58 and 4 at 2.63 Å) and 6 Rh (4 at 2.95, 1 at 3.05 and 1 at 3.13 Å)", "Ga1": "8 Rh (4 at 2.59 and 4 at 2.63 Å) and 4 Ga at 2.95 Å", "Ga2": "8 Rh (4 at 2.58 and 4 at 2.59 Å) and 4 Ga at 2.95 Å"}, "shortest_distances_of_other_pairs_Å": {"Ti–Ga": 3.27}, "lowest_mixture_of_other_formulas": [{"formula": "RhGa", "space_group": "Pm-3m", "share_of_atoms": 0.6, "formation_energy_eV_per_atom": -0.727, "structure_is_from": "the Materials Project"}, {"formula": "Rh2TiGa", "space_group": "I4/mmm", "share_of_atoms": 0.4, "formation_energy_eV_per_atom": -0.951, "structure_is_from": "OQMD"}], "energy_above_that_mixture_meV_per_atom": 55}, "notes_on_the_results": {"notes": ["This is the lowest state found from eight collinear starts. With the two compared states relaxed and with the full k-points, this state lies 0.5 meV per Ti below parallel spins."]}, "run_times": {"relaxation_and_ground_state": ["The learned potential PET-MAD, first guess at the structure, which DFT may not use (10 atoms): 17 s on 4 vCPUs (AMD EPYC).", "r²SCAN single point, 17 runs: from 9 s (10 atoms, 256 k-points, light settings) to 47 s (20 atoms, 128 k-points, spin-polarised, light settings) on 4 vCPUs (AMD EPYC), summing to 6.5 min.", "r²SCAN single point, 8 runs (spin-polarised): from 11 s to 25 s (both of those: 20 atoms, 144 k-points, light settings) on 16 vCPUs (AMD EPYC), summing to 2.3 min.", "r²SCAN relaxation, 2 runs (10 atoms): 13 s (98 k-points, 5 steps) and 23 s (288 k-points, 6 steps) on 4 vCPUs (AMD EPYC).", "r²SCAN relaxation, 6 runs: from 8 s (10 atoms, 324 k-points, 4 steps) to 48 s (20 atoms, 338 k-points, spin-polarised, 4 steps) on 16 vCPUs (AMD EPYC), summing to 2.4 min.", "r²SCAN single point with band energies (10 atoms, 507 k-points, bands at 169 k-points): 10 s on 16 vCPUs (AMD EPYC).", "Together these used 1.8 vCPU-hours."]}}